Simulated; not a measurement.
{"material": "amorphous Sn₅₈Ga₃₃Ge₉ oxide", "family": "amorphous oxide semiconductors", "design": {"base": "Sn", "second": "Ge", "second_percent": 9, "third": "Ga", "third_percent": 33, "fourth": null, "fourth_percent": 0}, "nominal_atomic_percent": {"Ga": 11.64, "Ge": 3.17, "O": 64.73, "Sn": 20.46}, "method": "One cell of this glass, which learned potentials quenched from the melt and DFT then relaxed. One cell's values scatter about the glass's. Springs kept the hot anions from pairing. So fast a quench leaves more disorder than a real glass has, and the composition may really crystallise or unmix. VASP then calculated the cells in r²SCAN+rVV10 at one k-point, without spin. A cell counts as relaxed if no force is over 0.15 eV/Å. A learned potential proposes how the ions follow a strain or a field, and directions in which it slides are pinned. That can leave one cell's modulus a fifth too high. The moduli are Voigt's averages, an upper bound. Neighbours are counted within 1.32 times the cation's usual distance to its three nearest anions, and their means are over the cations. The mean bond length averages each kind of bond's median. The formation energy is from the elements' crystals and molecules, whose runs had their own cutoff and k-meshes, with no correction. The electrons' responses are plain r²SCAN's. ε∞ is from our DFT code, by perturbation theory on a 3×3×3 mesh, with the cells as VASP had relaxed them. The ions' part of κ is VASP's, with Born charges from a finite field at one k-point. The spectrum is VASP's, of independent electrons on a 3×3×3 mesh, with the empty bands raised by HSE06's shift. Tauc's line is fitted where α is 30,000 to 200,000 per cm, and no gap is given where it ends well below the cells' lowest transitions. The index is at 633 nm, from our DFT code's ε∞, with that spectrum's dispersion.", "check_against_measurements": {"summary": "Against measurements on dense films and bulk glasses of oxides and oxynitrides, this method's mean error, and its root-mean-square error in a change, were: density 1% low and 5% (45 cases); Young's modulus 18% low and 21% (29 cases); index 1% high and 3% (34 cases); dielectric constant κ 3% low and 37% (76 cases); Tauc gap 13% low and 23% (31 cases, and 1 with no value). Over amorphous materials of all sorts, they were 1% high and 2% for 50 bond lengths, and 1% high and 13% for 53 coordination numbers. No formation energy or thermal conductivity was compared. Those cases had ε∞ from VASP's finite field at one k-point, so the index and κ with our DFT code's ε∞ haven't been compared with measurements.", "properties": {"density": {"bar": "met", "least_change_taken_as_resolved": "12%"}, "Young's modulus": {"bar": "missed, with an error in a change of 21% (23% among films), against a bar of 11% and 64% for predicting no change", "least_change_taken_as_resolved": "26%"}, "refractive index": {"bar": "missed, with an error in a change of 4.1% among films, against a bar of 3.5% and 19% for predicting no change", "least_change_taken_as_resolved": "7%"}, "dielectric constant κ": {"bar": "missed, with an error in a change of 37% (45% among films), against a bar of 15% and 90% for predicting no change", "least_change_taken_as_resolved": "57%"}, "mean bond length": {"bar": "missed, with an error in a change of 2.7% among films, against a bar of 2% and 22% for predicting no change", "least_change_taken_as_resolved": "4%"}, "mean coordination number": {"bar": "missed, with an error in a change of 13% (15% among films), against a bar of 10% and 69% for predicting no change", "least_change_taken_as_resolved": "17%"}}}, "atoms_in_the_cell": {"Ga": 12, "Ge": 3, "O": 66, "Sn": 21}, "density_g_per_cm3": 6.089, "youngs_modulus_gpa": 129.426, "mean_coordination": 5.417, "mean_bond_length_angstrom": 2.002, "formation_energy_ev_per_atom": -1.795, "static_dielectric_constant": 13.414, "refractive_index": 2.07, "bulk_modulus_gpa": 115.902, "shear_modulus_gpa": 49.253, "electronic_dielectric_constant": 4.096, "hse06_gap_between_levels_at_gamma_ev": 2.533, "failures": [], "structure_from_the_learned_potential": {"cubic_cell_side_angstrom": 10.796, "positions_angstrom": {"Ga": [[4.162, 9.206, 2.691], [1.616, 10.442, 7.307], [2.984, 7.785, 5.347], [1.155, 2.932, 2.261], [8.652, 8.911, 6.593], [7.714, 6.406, 3.271], [9.287, 4.538, 1.663], [9.404, 1.06, 1.607], [4.08, 5.605, 2.76], [7.083, 2.994, 0.401], [7.585, 3.82, 7.183], [2.402, 1.346, 4.663]], "Ge": [[3.119, 3.644, 0.101], [9.413, 5.904, 5.75], [5.869, 5.168, 9.039]], "O": [[1.077, 3.216, 6.755], [3.865, 8.747, 9.481], [7.749, 0.389, 2.434], [4.721, 4.183, 3.909], [2.792, 2.456, 1.423], [5.479, 9.329, 1.244], [1.197, 0.282, 5.626], [4.011, 7.382, 1.771], [1.457, 10.028, 10.365], [9.976, 7.365, 6.587], [1.435, 8.123, 4.256], [5.995, 2.53, 1.867], [5.687, 3.837, 7.769], [0.318, 4.497, 1.942], [2.637, 9.402, 1.667], [7.711, 7.532, 10.789], [10.038, 0.708, 3.366], [9.448, 5.315, 10.721], [0.328, 9.211, 7.938], [8.805, 2.798, 1.042], [9.58, 9.668, 5.161], [4.374, 6.666, 4.732], [10.594, 5.994, 8.581], [8.06, 4.417, 3.104], [10.041, 8.139, 10.182], [6.568, 1.519, 4.692], [3.98, 9.183, 4.542], [1.97, 0.359, 3.173], [10.634, 8.767, 2.448], [5.459, 6.757, 9.885], [0.433, 1.545, 1.193], [2.044, 6.246, 6.315], [6.261, 9.829, 9.37], [3.468, 3.994, 6.327], [8.996, 1.847, 5.695], [8.782, 10.312, 8.074], [8.335, 2.424, 8.24], [0.247, 0.952, 8.37], [6.064, 5.963, 2.421], [4.019, 3.178, 9.494], [9.291, 4.391, 6.635], [7.674, 7.876, 7.856], [8.001, 6.65, 5.055], [7.498, 8.144, 2.487], [10.711, 5.473, 4.617], [1.633, 2.907, 4.063], [2.891, 0.783, 8.157], [1.253, 6.872, 1.079], [6.758, 4.217, 5.533], [7.568, 5.32, 8.424], [4.859, 0.157, 3.155], [4.117, 0.584, 0.197], [9.246, 10.423, 0.371], [9.458, 6.467, 2.317], [7.139, 9.931, 5.576], [2.285, 5.544, 3.561], [5.514, 1.215, 8.009], [5.144, 6.281, 7.539], [2.426, 8.7, 6.883], [3.682, 4.989, 0.994], [4.904, 9.597, 7.132], [6.881, 1.271, 10.564], [1.518, 3.869, 10.192], [2.011, 6.858, 9.462], [3.928, 1.358, 5.696], [6.318, 4.457, 10.582]], "Sn": [[5.931, 0.489, 1.485], [5.661, 8.128, 8.284], [2.606, 8.116, 0.142], [5.017, 5.172, 5.817], [0.458, 9.94, 3.992], [0.64, 5.574, 10.425], [1.675, 4.521, 5.326], [10.374, 10.136, 9.514], [2.189, 0.474, 1.055], [4.376, 10.631, 9.117], [8.336, 0.418, 4.482], [0.634, 6.668, 3.003], [8.779, 6.708, 9.258], [6.478, 3.266, 3.691], [5.243, 10.621, 5.29], [5.997, 7.392, 1.028], [9.086, 8.429, 1.253], [7.324, 0.677, 8.703], [3.968, 2.509, 7.584], [10.195, 2.283, 7.139], [1.066, 7.349, 7.668]]}}, "structure_relaxed_by_dft": {"cubic_cell_side_angstrom": 10.787, "positions_angstrom": {"Ga": [[4.156, 9.191, 2.694], [1.618, 10.431, 7.305], [2.977, 7.771, 5.344], [1.147, 2.919, 2.256], [8.643, 8.901, 6.583], [7.699, 6.4, 3.273], [9.278, 4.541, 1.661], [9.396, 1.061, 1.6], [4.076, 5.602, 2.758], [7.074, 2.993, 0.397], [7.582, 3.806, 7.187], [2.411, 1.35, 4.66]], "Ge": [[3.111, 3.653, 0.094], [9.4, 5.894, 5.752], [5.851, 5.158, 9.032]], "O": [[1.094, 3.192, 6.74], [3.857, 8.742, 9.474], [7.747, 0.357, 2.434], [4.71, 4.17, 3.908], [2.794, 2.459, 1.414], [5.473, 9.324, 1.227], [1.204, 0.279, 5.62], [4.004, 7.378, 1.784], [1.457, 10.016, 10.352], [9.972, 7.365, 6.572], [1.43, 8.122, 4.244], [5.993, 2.522, 1.87], [5.687, 3.822, 7.757], [0.325, 4.5, 1.936], [2.634, 9.4, 1.661], [7.701, 7.518, 10.787], [10.037, 0.747, 3.367], [9.435, 5.306, 10.713], [0.324, 9.197, 7.937], [8.802, 2.793, 1.043], [9.579, 9.654, 5.139], [4.388, 6.668, 4.731], [10.583, 5.988, 8.576], [8.057, 4.41, 3.105], [10.035, 8.129, 10.183], [6.571, 1.518, 4.691], [3.974, 9.177, 4.545], [1.972, 0.369, 3.159], [10.622, 8.803, 2.427], [5.445, 6.753, 9.88], [0.434, 1.535, 1.165], [2.032, 6.238, 6.312], [6.264, 9.81, 9.365], [3.468, 3.995, 6.323], [8.991, 1.826, 5.713], [8.777, 10.29, 8.063], [8.339, 2.412, 8.251], [0.248, 0.955, 8.381], [6.055, 5.938, 2.404], [4.015, 3.208, 9.469], [9.298, 4.377, 6.644], [7.663, 7.857, 7.851], [7.978, 6.64, 5.066], [7.474, 8.144, 2.493], [10.698, 5.463, 4.613], [1.639, 2.912, 4.056], [2.889, 0.793, 8.158], [1.244, 6.878, 1.082], [6.768, 4.215, 5.523], [7.562, 5.308, 8.428], [4.85, 0.164, 3.157], [4.115, 0.596, 0.191], [9.219, 10.42, 0.356], [9.456, 6.482, 2.321], [7.137, 9.916, 5.574], [2.289, 5.549, 3.566], [5.518, 1.217, 8.002], [5.14, 6.271, 7.532], [2.432, 8.692, 6.887], [3.653, 5.01, 0.985], [4.907, 9.589, 7.12], [6.877, 1.262, 10.555], [1.505, 3.864, 10.171], [2.018, 6.846, 9.451], [3.94, 1.36, 5.697], [6.306, 4.463, 10.584]], "Sn": [[5.928, 0.485, 1.489], [5.65, 8.117, 8.28], [2.592, 8.114, 0.137], [5.023, 5.165, 5.809], [0.462, 9.947, 3.981], [0.639, 5.573, 10.423], [1.676, 4.516, 5.32], [10.365, 10.125, 9.508], [2.195, 0.477, 1.048], [4.379, 10.622, 9.112], [8.336, 0.417, 4.477], [0.639, 6.659, 3.004], [8.768, 6.699, 9.254], [6.47, 3.263, 3.689], [5.244, 10.606, 5.284], [5.982, 7.384, 1.024], [9.066, 8.435, 1.256], [7.323, 0.666, 8.696], [3.969, 2.504, 7.572], [10.195, 2.287, 7.148], [1.064, 7.342, 7.667]]}}, "run_times": ["r²SCAN response to a field in our DFT code, 4 runs (102 atoms): 28 to 37 s each on one H100."]}